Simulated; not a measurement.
{"formula": "LuNiGa2", "space_group": "Cmcm", "property": "plasma frequency and Fermi velocity", "method": {"name": "r²SCAN", "program": "The DFT code and BoltzTraP2 26.3.1", "known_error": "In our tests on 28 metals, its plasma frequencies missed the measured ones by 13% in the median and were mostly too high, most of all in the magnets Fe and FeSn, at 1.7 and 2.6 times the measured."}, "notes": ["BoltzTraP2 interpolated the bands from 684 irreducible k-points. The sums over the Fermi surface are at 300 K, without spin–orbit coupling. The plasma frequency is Drude's, unscreened. All electrons are taken to have one mean free path λ, which isn't calculated. Correlations that make electrons heavier are left out."], "caution": "The crystal's structure or ground state is in some doubt; see the notes after the results.", "structure": {"cell": {"a": 4.061, "b": 9.787, "c": 6.532}, "sites": [["Lu", "4c", 0, 0.0736, 0.25], ["Ni", "4c", 0, 0.7909, 0.25], ["Ga", "8f", 0, 0.3586, 0.0531]], "relaxed_in": "r²SCAN", "starting_structure": "a calculated one from the Materials Project"}, "values": {"plasma_frequency_eV": 4.23, "rms_fermi_velocity_1e5_m_per_s": 5.69, "resistivity_times_mean_free_path_1e-16_ohm_m2": 16.5, "lowest_plasma_frequency_eV": 3.45, "highest_plasma_frequency_eV": 5.06, "resistivity_times_mean_free_path_along_best_axis_1e-16_ohm_m2": 11.6, "resistivity_times_mean_free_path_along_worst_axis_1e-16_ohm_m2": 22.0}, "ground_state": {"method": "r²SCAN", "program": "dft", "energy_above_hull_meV_per_atom": 0, "magnetic_order": "none"}, "notes_on_the_results": {"notes": ["The plasma frequency is 5.06 eV along a, 4.02 along b and 3.45 along c, with a root mean square of 4.23. On their own k-mesh, these sums have 0.34 states per eV and atom at the Fermi level.", "The resistivity times λ is 11.6 × 10⁻¹⁶ Ω m² along a, 19.9 along b and 22.0 along c, with a harmonic mean of 16.5.", "The remaining notes are on the crystal's structure and ground state.", "Learned potentials relaxed some other structures of this formula and put them higher, and DFT didn't calculate them, so one may still be lower."]}, "run_times": {"this_property": ["r²SCAN single point with band energies (8 atoms, 320 k-points, bands at 108 k-points): 24 s on 4 vCPUs (AMD EPYC).", "r²SCAN single point with band energies, 4 runs (8 atoms, 320 k-points): from 14 s (bands at 320 k-points) to 18 s (bands at 684 k-points) on 16 vCPUs (AMD EPYC), summing to 62 s.", "BoltzTraP2, band interpolation and Boltzmann transport, 3 runs (8 atoms, 5 bands): from 7 s (108 irreducible k-points) to 7 s (684 irreducible k-points) on 4 vCPUs (AMD EPYC), summing to 21 s.", "Together these used 20 vCPU-minutes."]}}